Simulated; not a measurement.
{"formula": "Sr3Ir4Zn2", "space_group": "C2/m", "property": "Mössbauer parameters", "of": {"nucleus": "193Ir"}, "method": {"name": "r²SCAN", "program": "dft", "known_error": "These runs use the DFT code's usual PAW data, as the ground state did."}, "notes": ["The hyperfine field rests on the calculated magnetic order, leaves out its orbital and dipolar parts, which can be as large, and isn't given as a value. It has hardly been tested at this nucleus, and may be several times off.", "Spin–orbit coupling is left out, which can move the gradients at and beside Ir. In our tests it moved some heavy elements' by next to nothing, and Bi's in Bi₂Se₃ by over half.", "The gradients are those of the magnetic state, whose order, uneven filling of the orbitals or slight distortion can give a site a gradient or an asymmetry that the structure's symmetry forbids.", "The remaining notes are on the crystal's structure and ground state.", "The magnetic orders were compared without spin–orbit coupling, which is strong on Ir, and can change which is lowest."], "caution": "The crystal's structure or ground state is in some doubt; see the notes after the results.", "values": {"sites": {"Ir1": {"isomer_shift_mm_per_s": 1.62, "quadrupole_splitting_mm_per_s": -3.87, "Vzz_1e21_V_per_m2": -23.2, "asymmetry": 0.72, "Vzz_axis": "towards a neighbouring Ir", "contact_hyperfine_field_T": null}, "Ir2": {"isomer_shift_mm_per_s": 1.25, "quadrupole_splitting_mm_per_s": 2.61, "Vzz_1e21_V_per_m2": 16.9, "asymmetry": 0.1, "Vzz_axis": "at 79° to its shortest bond (to Ir)", "contact_hyperfine_field_T": null}}, "mean_isomer_shift_mm_per_s": 1.43}, "structure": {"cell": {"a": 11.124, "b": 4.401, "c": 8.524, "beta": 103.59}, "sites": [["Sr", "2a", 0, 0, 0], ["Sr", "4i", 0.3726, 0, 0.6247], ["Ir", "4i", 0.0813, 0, 0.6289], ["Ir", "4i", 0.2399, 0, 0.9222], ["Zn", "4i", 0.3327, 0, 0.2313]], "relaxed_in": "r²SCAN", "starting_structure": "a calculated one from the Open Quantum Materials Database"}, "ground_state": {"method": "r²SCAN", "program": "dft", "energy_above_hull_meV_per_atom": 1, "magnetic_order": "ferromagnetic", "kind_of_order_is_decided_in_this_method": false}, "notes_on_the_results": {"notes": ["The parameters are for atoms at rest. Velocities are for the γ ray of 73 keV. The splitting has the sign of eQVzz, for the ground level's tabulated quadrupole moment Q of +751 mb (Stone, IAEA, INDC(NDS)-0833, 2021). A site's number counts its element's sites in the structure's order.", "At Ir1 the calculation gives a contact hyperfine field of −4.4 T, counted as positive along the crystal's net spin moment.", "At Ir2 the calculation gives a contact hyperfine field of −10.6 T, counted as positive along the crystal's net spin moment.", "By Löwdin's projections in the DFT code, Ir1's d orbitals hold 8.15 electrons, and dxy + dx²−y² − (dxz + dyz)/2 − dz² is +0.42, with z along the axis of Vzz; Ir2's d orbitals hold 8.14 electrons, and dxy + dx²−y² − (dxz + dyz)/2 − dz² is −0.33, with z along the axis of Vzz. These counts move charge from anions to cations, so they compare only between sites with like neighbours, and to about 0.03 electron. A positive imbalance makes Vzz more positive, but uneven p orbitals, which aren't counted, often outweigh it.", "The isomer shift is against Ir metal, from the density at the nucleus by a straight line that is fitted to the measured shifts of 7 sites. So few sites make the known error itself unsure, and five of them are complex ions, which we calculated in salts of our own choice.", "The remaining notes are on the crystal's structure and ground state.", "The magnetic order is undecided, since the lowest states are too close to rank with confidence. DFT often gives a metal weak moments that the real one lacks, so this one's may not be real."]}, "run_times": {"this_property": ["r²SCAN single point with electric field gradients (9 atoms, 2,304 k-points, spin-polarised): 2.3 min on 16 vCPUs (Intel Xeon).", "r²SCAN single point with electric field gradients on a coarser k-mesh as a check (9 atoms, 960 k-points, spin-polarised): 2.1 min on 16 vCPUs (Intel Xeon).", "r²SCAN single point (9 atoms, 480 k-points, spin-polarised): 52 s on 16 vCPUs (AMD EPYC).", "Together these used 85 vCPU-minutes."]}}